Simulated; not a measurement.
{"formula": "Ir5In2B4", "space_group": "Cm", "property": "relaxed structure and formation energy", "method": {"name": "r²SCAN", "program": "our DFT code", "known_error": "On alloys and other crystals with few anions or none in our tests, it missed measured formation enthalpies by 0.05 eV per atom and volumes by 1.5% on average. Its competing phases and elements may have used any of our builds. Put on one zero, their energies agreed within 0.13 meV per atom in nine of ten, but about one magnetic run in fifty ended in another state."}, "notes": ["The values with spin–orbit coupling rest on a further run, with no atom moved. All the others leave it out. In our tests on six compounds, our DFT code and VASP differed by 0.01 eV per atom on average in the coupling's effect on the formation energy.", "The hull is built from a list of measured and predicted phases of these elements, in the same method. Most of those were relaxed by a learned potential and then loosely by DFT, which in a few left the potential's cell as it was.", "In our tests the cohesive energies of 22 transition metals missed by 0.4 eV per atom on average, and a compound carries its elements' errors in proportion.", "The states at the Fermi level are averaged over about 0.1 eV.", "A label such as Ir1 counts that element's sites, in the structure's order.", "Our list of phases has no other structure of this formula, so none was compared."], "values": {"formation_energy_eV_per_atom": -0.203, "energy_above_hull_meV_per_atom": 70, "cohesive_energy_eV_per_atom": 6.13, "band_gap_eV": 0.0, "states_at_fermi_level_per_eV_per_atom": 0.27, "unenhanced_sommerfeld_coefficient_mJ_per_K2_per_mol_of_atoms": 0.63, "density_g_per_cm3": 13.92, "volume_Å3_per_atom": 13.38, "magnetic_order": "none", "formation_energy_with_spin_orbit_eV_per_atom": -0.181, "band_gap_with_spin_orbit_eV": 0.0, "states_at_fermi_level_with_spin_orbit_per_eV_per_atom": 0.3, "dimensions_of_bonding": 3, "is_polar": true, "nearest_neighbours_Å": {"Ir–B": 2.07, "Ir–In": 2.75}, "neighbours": {"Ir1": "4 B (2 at 2.11 and 2 at 2.14 Å), 2 In at 2.75 and 2.81 Å and 4 Ir (2 at 2.80 and 2 at 2.84 Å)", "Ir2": "4 B at 2.07 to 2.20 Å, 4 Ir (2 at 2.75, 1 at 2.81 and 1 at 2.86 Å) and 4 In at 2.88 to 3.19 Å", "Ir3": "4 B at 2.18 to 2.32 Å, 6 Ir at 2.80 to 2.86 Å and 2 In at 2.84 and 2.89 Å", "In1 and In2": "7 Ir at 2.75 to 3.19 Å, 6 B at 3.01 to 3.14 Å and 1 In at 3.06 Å [2 more B at 3.28 to 3.31 Å]", "B1 and B2": "5 Ir at 2.07 to 2.32 Å and 3 In at 3.01 to 3.14 Å"}, "lowest_mixture_of_other_formulas": [{"formula": "Ir3In3B", "space_group": "P-62m", "share_of_atoms": 0.424, "formation_energy_eV_per_atom": -0.304, "structure_is_from": "our own calculations"}, {"formula": "IrB", "space_group": "Cmcm", "share_of_atoms": 0.303, "formation_energy_eV_per_atom": -0.26, "structure_is_by_analogy": true}, {"formula": "Ir4B5", "space_group": "P2_1/m", "share_of_atoms": 0.273, "formation_energy_eV_per_atom": -0.238, "structure_is_from": "our own calculations"}], "energy_above_that_mixture_meV_per_atom": 70}, "structure": {"cell": {"a": 5.492, "b": 9.516, "c": 6.191, "beta": 114.51}, "sites": [["Ir", "2a", 0, 0, 0], ["Ir", "4b", 0.0905, 0.2603, 0.4911], ["Ir", "4b", 0.3437, 0.2185, 0.985], ["In", "2a", 0.4452, 0, 0.7207], ["In", "2a", 0.7027, 0, 0.2639], ["B", "4b", 0.2025, 0.1548, 0.2544], ["B", "4b", 0.4483, 0.3476, 0.7312]], "relaxed_in": "r²SCAN", "before_relaxation": {"source": "a calculated one from the Alexandria database", "space_group": "Cm", "cell": {"a": 5.533, "b": 9.595, "c": 6.258, "beta": 115.05}, "sites": [["Ir", "2a", 0, 0, 0], ["Ir", "4b", 0.0911, 0.2566, 0.4942], ["Ir", "4b", 0.3471, 0.2188, 0.9902], ["In", "2a", 0.442, 0, 0.72], ["In", "2a", 0.7094, 0, 0.2703], ["B", "4b", 0.2053, 0.1546, 0.2562], ["B", "4b", 0.4489, 0.3473, 0.7341]]}}, "notes_on_the_results": {"notes": ["DFT reaches this structure both by itself and after a learned potential has taken the relaxation's first steps. No distortion of lower symmetry was looked for, except any that an order of spins or orbitals brings, so the crystal may be unstable against one.", "The formation energy is relative to fcc Ir, tetragonal In and α-rhombohedral B.", "No lower state came from starting with parallel spins."]}, "run_times": {"relaxation_and_ground_state": ["The learned potential PET-MAD, first guess at the structure, which DFT may not use (11 atoms): 15 s on 4 vCPUs (AMD EPYC).", "Our DFT code, r²SCAN single point, 3 runs (11 atoms): from 17 s (240 k-points, light settings) to 20 s (4×4×4 k-mesh, spin-polarised) on 4 vCPUs, summing to 57 s.", "Our DFT code, r²SCAN single point, 2 runs (11 atoms, 240 k-points, spin-polarised, light settings): 7 to 11 s each on 16 vCPUs (AMD EPYC).", "Our DFT code, r²SCAN relaxation, 3 runs (11 atoms): from 11 s (5×5×5 k-mesh, 8 steps) to 25 s (294 k-points, 10 steps) on 16 vCPUs (AMD EPYC), summing to 59 s.", "Our DFT code, r²SCAN single point with band energies (11 atoms, 294 k-points, bands at 454 k-points): 22 s on 16 vCPUs (AMD EPYC).", "Our DFT code, r²SCAN single point with density of states (11 atoms, 135 k-points, 1,080-point k-mesh for the density of states): 17 s on 16 vCPUs (AMD EPYC).", "Our DFT code, r²SCAN+SOC single point with density of states (11 atoms, 135 k-points, 1,080-point k-mesh for the density of states): 62 s on 16 vCPUs (AMD EPYC).", "Together these used 52 vCPU-minutes."]}}